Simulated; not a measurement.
{"formula": "Ca5Pt3", "space_group": "P6_3/mcm", "property": "plasma frequency and Fermi velocity", "method": {"name": "r²SCAN", "program": "The DFT code and BoltzTraP2 26.3.1", "known_error": "In our tests on 28 metals, its plasma frequencies missed the measured ones by 13% in the median and were mostly too high, most of all in the magnets Fe and FeSn, at 1.7 and 2.6 times the measured."}, "notes": ["BoltzTraP2 interpolated the bands from 128 irreducible k-points. The sums over the Fermi surface are at 300 K, without spin–orbit coupling. The plasma frequency is Drude's, unscreened. All electrons are taken to have one mean free path λ, which isn't calculated. Correlations that make electrons heavier are left out."], "values": {"plasma_frequency_eV": 2.7, "rms_fermi_velocity_1e5_m_per_s": 4.98, "resistivity_times_mean_free_path_1e-16_ohm_m2": 35.8, "lowest_plasma_frequency_eV": 1.79, "highest_plasma_frequency_eV": 3.94, "resistivity_times_mean_free_path_along_best_axis_1e-16_ohm_m2": 17.8, "resistivity_times_mean_free_path_along_worst_axis_1e-16_ohm_m2": 72.4}, "structure": {"cell": {"a": 8.473, "c": 6.415}, "sites": [["Ca", "4d", "1/3", "2/3", 0], ["Ca", "6g", 0.263, 0, 0.25], ["Pt", "6g", 0.6101, 0, 0.25]], "relaxed_in": "r²SCAN", "starting_structure": "a calculated one from the Alexandria database"}, "ground_state": {"method": "r²SCAN", "program": "dft", "energy_above_hull_meV_per_atom": 21, "magnetic_order": "none"}, "notes_on_the_results": {"notes": ["The plasma frequency is 1.79 eV in the ab plane and 3.94 along c, with a root mean square of 2.70. On their own k-mesh, these sums have 0.28 states per eV and atom at the Fermi level.", "The resistivity times λ is 72.4 × 10⁻¹⁶ Ω m² in the ab plane and 17.8 along c, with a harmonic mean of 35.8.", "The remaining notes are on the crystal's structure and ground state.", "Another structure of this formula, one built by analogy with a form of Ca₅Zn₃, in space group I4/mcm, lies 14 meV per atom below the crystal."]}, "run_times": {"this_property": ["r²SCAN single point with band energies, 5 runs (16 atoms, 150 k-points): from 11 s (bands at 35 k-points) to 43 s (bands at 320 k-points) on 16 vCPUs (Intel Xeon), summing to 2.1 min.", "BoltzTraP2, band interpolation and Boltzmann transport, 3 runs (16 atoms): from 3 s (8 bands, 35 irreducible k-points) to 4 s (7 bands, 128 irreducible k-points) on 4 vCPUs (AMD EPYC), summing to 10 s.", "Together these used 34 vCPU-minutes."]}}